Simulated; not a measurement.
{"series": "decomposition of an adsorbed fragment, as the crystal changes (reaction: GeH₂* → GeH* + H*; face: (001)-2×1; cover of the other sites: none; site: neighbouring atoms of two dimers in one row, bridged)", "what_changes": "the crystal", "about": "These values are gathered from the members' own records, and the series may have further members that aren't given here. A pair of members is compared in the methods that have both. The methods disagree on it if two put it in opposite orders, each by more than any stated margin, and it's otherwise too close to tell if one is within that margin. Signs are counted likewise. A percentage is null where the mean size is within the margin. Agreement between methods doesn't show that they're right.", "quantities": [{"quantity": "the reaction energy, in eV", "methods_and_checks": ["Plane-wave PAW DFT on slabs in the DFT code, with no zero-point terms. A learned potential proposed the structures, r²SCAN+rVV10 converged them, and any other method is a single point on those. This sort of step missed our check against measurements. Against a barrier that we estimated from the measured lifetime of SiH₃ on Si(001) and an assumed prefactor, with zero-point terms added and the lowest of our mechanisms, r²SCAN+rVV10 was 0.34 eV too low (36% of its size). On the same structures the error was 0.34 eV (37%) in HSE06-D3(BJ), 0.53 eV (56%) in rev-vdW-DF2, 0.40 eV (43%) in RPBE. RPBE has no dispersion term, so can put a state that dispersion binds, as it does a large adsorbed molecule, far too high. The methods' agreement is therefore also counted without it."], "members": [{"member": "Ge, bridging neighbouring atoms of two dimers in one row (Ge and Ge)", "note": "Its own record lists a doubt.", "r²SCAN+rVV10": -0.6, "HSE06-D3(BJ)": -0.56, "rev-vdW-DF2": -0.52, "RPBE": -0.42}, {"member": "Si, bridging neighbouring atoms of two dimers in one row (Si and Si)", "note": "Its own record lists a doubt.", "r²SCAN+rVV10": -0.74, "HSE06-D3(BJ)": -0.71, "rev-vdW-DF2": -0.94, "RPBE": -0.81}], "agreement": {"margin": 0.03, "all methods but RPBE": {"on_each_member's_sign": {"agree": 2, "disagree": 0}, "on_each_pair's_order": {"agree": 1, "disagree": 0}}, "all methods": {"on_each_member's_sign": {"agree": 2, "disagree": 0}, "on_each_pair's_order": {"agree": 1, "disagree": 0}}, "HSE06-D3(BJ) against r²SCAN+rVV10": {"on_each_member's_sign": {"agree": 2, "disagree": 0}, "on_each_pair's_order": {"agree": 1, "disagree": 0}, "mean_difference": 0.035, "mean_absolute_difference_as_percent_of_the_mean_size": 5.2, "mean_absolute_difference_in_changes_between_members_as_percent_of_their_mean_size": 7.1}, "rev-vdW-DF2 against r²SCAN+rVV10": {"on_each_member's_sign": {"agree": 2, "disagree": 0}, "on_each_pair's_order": {"agree": 1, "disagree": 0}, "mean_difference": -0.06, "mean_absolute_difference_as_percent_of_the_mean_size": 20.9, "mean_absolute_difference_in_changes_between_members_as_percent_of_their_mean_size": 200.0}, "RPBE against r²SCAN+rVV10": {"on_each_member's_sign": {"agree": 2, "disagree": 0}, "on_each_pair's_order": {"agree": 1, "disagree": 0}, "mean_difference": 0.055, "mean_absolute_difference_as_percent_of_the_mean_size": 18.7, "mean_absolute_difference_in_changes_between_members_as_percent_of_their_mean_size": 178.6}}}]}